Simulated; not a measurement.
{"title": "Further dissociation, on bare W(110): first AlMe₃ monomer dissociates at its bond to Me; and in this step the fragment gives Me to the face", "sort": "further dissociation", "process": "Steps of this sort occur in chemical vapour and atomic layer deposition. These molecules and this surface are one of many combinations that were calculated for comparison, and need not be a working process.", "equation": "AlMe₂* → AlMe* + Me*", "notation": "A star marks what is bound to the surface. Me is methyl.", "surface": "bare W(110), carrying the product of AlMe₃ → AlMe₂* + Me*. Its Al atom is bonded to four W of the face's own", "molecules": ["AlMe₃, trimethylaluminium (TMA)"], "series": [{"series": "on several surfaces: first AlMe₃ monomer dissociates at its bond to Me; and in this step the fragment gives Me to the face", "what_changes": "the surface", "here": "bare W(110)"}, {"series": "on bare W(110): AlMe₃ monomer loses one Me after another, the first as it arrives from the gas", "what_changes": "the number of ligands already lost", "here": 1}], "method": {"slab": "The slab was cut from the bulk crystal, with 4 atomic layers. The lowest 2 are held at the bulk's places. The cell has r²SCAN+rVV10's own lattice constants. For this record DFT relaxed all but the 32 held atoms of the slab's 77 (AlW₆₄C₃H₉), in a periodic cell of 10.95 by 10.95 Å at 109° (1.13 nm²) that is 25 Å high.", "dft": "Plane-wave PAW DFT in our DFT code, with a cutoff of 510 eV (around which the plane waves fade out), a 3×3 mesh of k-points centred on Γ, Gaussian smearing of 0.2 eV and a dipole correction. Structures were converged on r²SCAN+rVV10's own forces, to 0.03 eV/Å unless a doubt says otherwise, by our optimiser, in which a learned potential only chooses the next point. Each energy is then a single point with a search for lower electronic states, magnetic ones included. The values in rev-vdW-DF2 and RPBE are such single points on r²SCAN+rVV10's structures, and not those methods' own minima or saddles. RPBE has no dispersion term, so can put a state that dispersion binds, as it does a large adsorbed molecule, far too high.", "search": "Paths were searched with the potential PET-MAD (PET-MAD-S 1.6, learned from r²SCAN without spin), with D3(BJ) added. From 6 choices of reacting atoms it relaxed 202 poses with the bonds half made, tried to climb from 27 of them to saddles, and drove the bonds from 20 other starts, and found 24 paths, repeats included. The choices were of these sorts: towards a W atom bonded to one Al and ten W; towards a W atom bonded to one Al, one C and ten W; towards a W atom bonded to ten W; towards a W atom bonded to one C and ten W. A second learned potential made 143 further searches for saddles. 5 of the lowest paths were then tried in DFT. The record gives one that runs downhill from the gas if there is one, and otherwise the lowest, preferring those without side reactions. Each saddle has a negative curvature in DFT, and was followed down on both sides. A lower path, or another reaction altogether, may exist.", "zero_point_terms": "They are harmonic, from the vibrations of 12 atoms at and around the reacting bonds, with all the others held. Each is for r²SCAN+rVV10's own states, and needn't suit a method whose value is between others.", "warnings": "The optimiser's points go through the program's interface for dynamics, which can warn of a trajectory's energy whenever the search jumps to an unrelated structure. A real change of electronic state at a given structure shows against its single point, and is then listed as a doubt."}, "known_errors": ["This sort of step hasn't been checked against measurements. Where 17 of our saddles' energies from the gas were set against experiments, mostly for small molecules on silicon and metals, r²SCAN+rVV10 was off by 0.38 eV on average (70% of their mean size), and too low in 16. On the same structures the error was 0.30 eV (55%) in rev-vdW-DF2, 0.28 eV (51%) in RPBE.", "In 97 random steps of this kind, searched with one potential, a second search with twice the tries found a path more than 0.1 eV lower, or one with no barrier, in 16, where barriers averaged 0.9 eV. Three slower ones hadn't ended, and neither search can find a mechanism that wasn't among its routes.", "On our structures, mostly of non-metals, VASP's single points repeated 133 of r²SCAN+rVV10's barriers to 0.008 eV on average (1% of their mean size), and 159 reaction energies to 0.012 eV (1%). A finer k-mesh moved such values by under 0.01 eV on average (under 1%), and by 0.17 eV at most.", "Energies are electronic ones, extrapolated to no smearing, with no zero-point, thermal or entropy terms and no spin–orbit coupling. They hold for this slab and coverage, and the slab's size wasn't varied for this case."], "doubts": ["Some of these results are doubtful; see the notes after them."], "reacting_bonds": {"site_and_mechanism": "towards a W atom bonded to one Al and ten W", "bonds_to_break": ["Al65–C70"], "pairs_that_the_search_drew_together": ["C70–W51"]}, "outcome": "One saddle was found on the path.", "values": [{"quantity": "barrier", "definition": "The energy of the saddle less that of the path's start.", "eV": {"r²SCAN+rVV10": 0.0, "rev-vdW-DF2": 0.01, "RPBE": 0.02}, "agreement": "The slab's 2 methods with dispersion span 0.01 eV.", "zero_point_term_to_add_eV": {"r²SCAN+rVV10": -0.01}}, {"quantity": "reverse barrier", "definition": "The energy of the saddle less that of the path's end.", "eV": {"r²SCAN+rVV10": 0.35, "rev-vdW-DF2": 0.32, "RPBE": 0.25}, "agreement": "The slab's 2 methods with dispersion span 0.03 eV, or 9% of r²SCAN+rVV10's value.", "zero_point_term_to_add_eV": {"r²SCAN+rVV10": -0.01}}, {"quantity": "reaction energy", "definition": "The energy of the path's end less that of the surface before the step. It's negative where the step releases energy. The product is the minimum in which this path ends, and may not be the lowest.", "eV": {"r²SCAN+rVV10": -0.41, "rev-vdW-DF2": -0.37, "RPBE": -0.34}, "agreement": "The slab's 2 methods with dispersion agree on the sign, and span 0.04 eV, or 10% of r²SCAN+rVV10's value. RPBE, without dispersion, has the same sign as r²SCAN+rVV10.", "zero_point_term_to_add_eV": {"r²SCAN+rVV10": 0.0}}, {"quantity": "reaction energy to the lowest product found", "definition": "The same equation's energy, to the lowest product of a separate search over sites and conformers, which a learned potential proposed and DFT relaxed. No path to that product was calculated. This case's series take this value. Its route or site, before it relaxed: towards a W atom bonded to one Al and ten W. In it Al65 is bonded to C74, W63, W52, W51 and W64; C70 is bonded to H71, H73, H72, W56, W55 and W60.", "eV": {"r²SCAN+rVV10": -0.87, "rev-vdW-DF2": -0.77, "RPBE": -0.71}, "agreement": "The slab's 2 methods with dispersion agree on the sign, and span 0.10 eV, or 11% of r²SCAN+rVV10's value. RPBE, without dispersion, has the same sign as r²SCAN+rVV10."}], "rate_constants": {"about": "log₁₀ of rates in s⁻¹ over one saddle at one site, by harmonic transition-state theory. Each takes its method's energies, and r²SCAN+rVV10's quantum vibrations of the atoms that the zero-point terms cover, with those under 50 cm⁻¹ raised to that. The spread is that of the methods with dispersion. It isn't the whole error, since tunnelling, other paths, anharmonic motion and the other atoms' entropy are left out. None is given where a barrier is too low for the theory, or from a molecule that the method binds by under 3kT. They haven't been checked against measurements, and aren't rates of growth or etching.", "tables": [{"of": "Backwards from the path's end over the saddle.", "rates": [{"celsius": 100, "log10_per_second": {"r²SCAN+rVV10": 8.2, "rev-vdW-DF2": 8.6, "RPBE": 9.5}, "spread_in_decades": 0.4}, {"celsius": 200, "log10_per_second": {"r²SCAN+rVV10": 9.2, "rev-vdW-DF2": 9.5, "RPBE": 10.2}, "spread_in_decades": 0.3}, {"celsius": 300, "log10_per_second": {"r²SCAN+rVV10": 9.9, "rev-vdW-DF2": 10.1, "RPBE": 10.7}, "spread_in_decades": 0.2}, {"celsius": 400, "log10_per_second": {"r²SCAN+rVV10": 10.4, "rev-vdW-DF2": 10.6, "RPBE": 11.1}, "spread_in_decades": 0.2}]}]}, "states": {"about": "All of these are r²SCAN+rVV10's, unless a key names another method. An atom's number is its place in the cell, and a bonded neighbour is any atom within about 1.3 times the sum of the covalent radii, which at a saddle can be a mere contact. Energies count from the surface before the step, with any arriving gas far away. An imaginary wavenumber is from DFT's curvature along a direction that the optimiser's model gave, so its size is a lower limit. A d band's centre is taken from 10 eV below the Fermi level to 5 eV above. The dipole is the whole cell's, and is positive where its positive end is on top.", "in_order": [{"state": "the surface before the step", "is": "a minimum", "energy_eV": 0.0, "lengths_Å": {"Al65–C70": 1.96, "C70–W51": 4.31}, "bonded_neighbours_Å": {"W51": "10 W at 2.64 to 3.30, Al65 2.74", "Al65": "C70 1.96, C74 2.12, W56 2.70, W51 2.74, W52 2.77, W55 3.19", "C70": "H71 1.09, H73 1.09, H72 1.09, Al65 1.96"}, "bader_charges_e": {"W51": -0.37, "Al65": 1.91, "C70": -0.73}, "work_function_eV": 4.4, "d_band_centres_from_the_fermi_level_eV": {"W51": -0.34}, "dipole_e_Å": 0.42}, {"state": "the path's start", "is": "a minimum", "energy_eV": -0.07, "lengths_Å": {"Al65–C70": 2.06, "C70–W51": 2.51}, "bonded_neighbours_Å": {"W51": "C70 2.51, Al65 2.65, 10 W at 2.69 to 3.24", "Al65": "C74 1.96, C70 2.06, W51 2.65, W56 2.68, W55 2.93, W52 3.26", "C70": "H72 1.10, H71 1.10, H73 1.10, Al65 2.06, W51 2.51"}, "bader_charges_e": {"W51": 0.05, "Al65": 1.77, "C70": -0.76}, "work_function_eV": 4.37, "dipole_e_Å": 0.44, "other_bonds_since_the_reactants": "W52–C74 parted"}, {"state": "the saddle", "is": "a saddle", "energy_eV": -0.07, "lengths_Å": {"Al65–C70": 2.12, "C70–W51": 2.46}, "imaginary_wavenumber_per_cm": 96, "bonded_neighbours_Å": {"W51": "C70 2.46, Al65 2.63, 10 W at 2.69 to 3.24", "Al65": "C74 1.96, C70 2.12, W51 2.63, W56 2.67, W55 2.91, W52 3.24", "C70": "H72 1.10, H71 1.10, H73 1.10, Al65 2.12, W51 2.46"}, "bader_charges_e": {"W51": 0.03, "Al65": 1.74, "C70": -0.71}, "work_function_eV": 4.35, "dipole_e_Å": 0.45, "other_bonds_since_the_reactants": "W52–C74 parted"}, {"state": "the path's end", "is": "a minimum", "energy_eV": -0.41, "lengths_Å": {"Al65–C70": 2.82, "C70–W51": 2.32}, "bonded_neighbours_Å": {"W51": "C70 2.32, 10 W at 2.69 to 3.29, Al65 2.70", "Al65": "C74 1.95, W56 2.60, W51 2.70, W55 2.81, W52 3.27", "C70": "H72 1.09, H71 1.09, H73 1.15, W51 2.32, W63 2.41"}, "bader_charges_e": {"W51": 0.01, "Al65": 1.52, "C70": -0.5}, "work_function_eV": 4.33, "dipole_e_Å": 0.46, "other_bonds_since_the_reactants": "W63–C70 and W63–H73 formed, and W52–C74 parted"}]}, "structures": {"about": "Positions in Å of the reacting groups and the atoms that hold them, with the vacuum along +z. The slab is periodic in its plane, so two bonded atoms may be printed a cell apart. The minima and saddles are r²SCAN+rVV10's.", "the path's start": "W51 5.46 -0.02 12.77; W52 4.59 2.60 12.65; W55 8.20 -0.01 12.67; W56 7.31 2.63 12.64; W63 2.70 0.01 12.62; Al65 6.61 1.22 14.80; C70 4.96 0.06 15.23; H71 4.43 0.86 15.75; H72 5.44 -0.61 15.95; H73 4.17 -0.56 14.77; C74 7.30 1.78 16.55", "the saddle": "W51 5.46 -0.03 12.75; W52 4.59 2.60 12.64; W55 8.19 -0.01 12.68; W56 7.31 2.63 12.64; W63 2.70 0.01 12.63; Al65 6.59 1.20 14.78; C70 4.83 0.06 15.13; H71 4.50 0.93 15.72; H72 5.27 -0.68 15.81; H73 3.89 -0.40 14.82; C74 7.18 1.65 16.58", "the path's end": "W51 5.42 -0.04 12.73; W52 4.59 2.61 12.64; W55 8.18 -0.03 12.70; W56 7.32 2.63 12.63; W63 2.73 0.03 12.70; Al65 6.70 1.24 14.73; C70 4.13 0.09 14.66; H71 4.13 1.01 15.26; H72 4.49 -0.73 15.28; H73 3.00 -0.16 14.68; C74 6.62 1.27 16.68"}, "notes_on_the_results": {"doubts": ["The prepared surface is metastable. In r²SCAN+rVV10 the step before also gave a product 0.37 eV lower, in which a further proton or ligand had moved."]}, "run_times": ["search for the lowest product with the learned potential PET-MAD and D3(BJ), 2 runs (77 atoms): 151 to 327 s each on 16 vCPUs (AMD EPYC).", "first guesses at the step's saddles with the learned potential PET-MAD and D3(BJ), 2 runs (77 atoms): 176 to 416 s each on 16 vCPUs (AMD EPYC, Intel Xeon).", "relaxations with a learned potential, and not DFT, 2 runs (77 atoms): 15 to 20 s each on one shared H100.", "checks of the proposed structures with the learned potential PET-MAD and D3(BJ), 3 runs (77 atoms): 14 to 75 s each on 8 vCPUs (AMD EPYC, Intel Xeon).", "r²SCAN+rVV10 relaxation in our DFT code, with the learned potential PET-MAD choosing the steps, 10 runs (64 to 77 atoms): 88 to 398 s each on 16 vCPUs (AMD EPYC, Intel Xeon).", "r²SCAN+rVV10 single point in our DFT code, with a search for lower electronic states, 13 runs (64 to 77 atoms): 454 to 2,350 s each on 16 vCPUs (AMD EPYC, Intel Xeon).", "r²SCAN+rVV10 relaxation of a molecule in our DFT code, with the learned potential PET-MAD choosing the steps (13 atoms): 20 s on 8 vCPUs (AMD EPYC).", "r²SCAN+rVV10 single point of a molecule in our DFT code, with a search for lower electronic states (13 atoms): 33 s on 8 vCPUs (AMD EPYC).", "search for the step's paths with the learned potential PET-MAD and D3(BJ) (77 atoms): 1,667 s on 16 vCPUs (AMD EPYC).", "searches for saddles and their ends with a learned potential, and not DFT, 3 runs (77 atoms): 11 to 116 s each on one shared H100.", "turning groups about their bonds, with no energies: 3 s on 4 vCPUs (AMD EPYC).", "r²SCAN+rVV10 search for saddles and their ends in our DFT code, with the learned potential PET-MAD choosing the steps (77 atoms): 2,527 s on 16 vCPUs (AMD EPYC).", "rev-vdW-DF2 single point in our DFT code, with a search for lower electronic states, 2 runs (77 atoms): 326 to 423 s each on 16 vCPUs (AMD EPYC, Intel Xeon).", "RPBE single point in our DFT code, with a search for lower electronic states, 2 runs (77 atoms): 731 to 1,111 s each on 16 vCPUs (Intel Xeon).", "rev-vdW-DF2 single points on 3 structures in our DFT code, with a search for lower electronic states (77 atoms): 2,941 s on 16 vCPUs (Intel Xeon).", "RPBE single points on 3 structures in our DFT code, with a search for lower electronic states (77 atoms): 755 s on 16 vCPUs (AMD EPYC).", "r²SCAN+rVV10 force constants by finite differences in our DFT code, 4 runs (77 atoms): 2,302 to 5,196 s each on 16 vCPUs (AMD EPYC, Intel Xeon)."]}